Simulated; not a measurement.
{"formula": "Lu2Co12P7", "space_group": "P-6", "property": "orbital make-up of the electronic states", "method": {"name": "r²SCAN, with Löwdin's projections of the states", "program": "our DFT code", "known_error": "In our tests on 61 crystals, our DFT code and VASP agreed within 0.05 eV on a centre and 1 point on a share nine times in ten, but another choice of orbitals often changes a share by 10 to 60% of itself, and typically moves a centre by 0.1 eV, or by 0.3 for an early metal's d and 0.7 for a metal's p."}, "notes": ["Our DFT code projects the states on free atoms' orbitals, made orthogonal by Löwdin's method, and our own script averages over energy, so counts and shares are approximate.", "A shell's centre is the mean energy of the middle 80% of its filled states, over all its element's atoms, and its marks are the means around their 10% and 90% points. Its count includes its share of the bonds, so a formally empty shell has one too.", "Energies are from the Fermi level, and states are counted down to −12 eV, or −17 for Lu 5d and P 3p. A shell may have gaps between its marks, so its centre is a mean and needn't be a level. Weight in a distant band can pull a mark far out, and the centre too.", "Densities of states are of both spins, and are converged to about 5%, except beside narrow peaks and in dips. Those at the Fermi level are averaged over about 0.1 eV, so beside a steep edge they take in its tail.", "The rest of the states lies in shells that aren't named, such as most elements' outer s, or in no orbital, as between the atoms. Most metals' empty p shells aren't projected on, so their neighbours' counts and shares take in part of that weight.", "The d shell of Lu is wide enough to take in part of the neighbours' states, so its weight in the filled states and at the Fermi level can be too high.", "r²SCAN puts Lu's filled 4f levels too high, so their centre is too shallow.", "These states are calculated without spin–orbit coupling, which would split Lu 4f.", "The remaining notes are on the crystal's structure and ground state.", "r²SCAN puts the magnetic metals Cr, Fe and Co too low in energy beside many of their compounds, so one that has been made can seem unstable, most of all where that element is among its competing phases.", "r²SCAN can give a metal moments that are too large, or that the real one lacks, and can choose the wrong order."], "values": {"filled_shells": {"Lu 5d": {"electrons_per_atom": 2.6, "centre_eV": null, "lower_mark_eV": null, "upper_mark_eV": -0.8}, "Lu 4f": {"electrons_per_atom": 14.0, "centre_eV": -4.63, "lower_mark_eV": -4.8, "upper_mark_eV": -4.5}, "Co 3d": {"electrons_per_atom": 7.9, "centre_eV": -2.28, "lower_mark_eV": -4.9, "upper_mark_eV": -0.8}, "P 3p": {"electrons_per_atom": 3.7, "centre_eV": -5.6, "lower_mark_eV": -7.5, "upper_mark_eV": -2.8}}, "states_at_the_fermi_level_per_eV_per_atom": 0.37, "mean_states_per_eV_per_atom_in_ranges_from_the_fermi_level": {"−1.5 to 0 eV": 1.06, "−0.3 to 0 eV": 0.37, "0 to 0.3 eV": 0.35, "0 to 1.5 eV": 0.53}, "shares_at_the_fermi_level_percent": {"Co 3d": 73, "P 3p": 13, "Lu 5d": 8, "the rest": 6}, "states_at_the_fermi_level_per_eV_per_atom_of_its_element": {"Lu 5d": 0.3, "Lu 4f": 0.003, "Co 3d": 0.48, "P 3p": 0.14}}, "structure": {"cell": {"a": 8.889, "c": 3.55}, "sites": [["Lu", "1a", 0, 0, 0], ["Lu", "1d", "1/3", "2/3", 0.5], ["Co", "3j", 0.0999, 0.3935, 0], ["Co", "3j", 0.3935, 0.215, 0], ["Co", "3k", 0.0495, 0.7678, 0.5], ["Co", "3k", 0.5367, 0.1037, 0.5], ["P", "1e", "2/3", "1/3", 0], ["P", "3j", 0.0774, 0.6292, 0], ["P", "3k", 0.2608, 0.0417, 0.5]], "relaxed_in": "r²SCAN", "starting_structure": "a calculated one from the Materials Project"}, "ground_state": {"method": "r²SCAN", "program": "our DFT code", "energy_above_hull_meV_per_atom": 1, "magnetic_order": "ferromagnetic"}, "notes_on_the_results": {"notes": ["Part of Lu 5d lies far down, among the s bands, which pull its lower mark down to −11.1 eV, and can pull its centre too, which comes out at −4.06 eV, so neither is given as a value.", "Within 1.5 eV of the Fermi level the density of states, per eV and atom and averaged over about 0.1 eV, is highest (1.85) at −1.35 eV. Within 1.5 eV of the Fermi level it is lowest (0.33) at +0.20 eV."]}, "run_times": {"this_property": ["Our DFT code, r²SCAN single point with density of states (21 atoms, 250 k-points, 1,539-point k-mesh for the density of states, spin-polarised): 4.0 min on 16 vCPUs (AMD EPYC)."]}}